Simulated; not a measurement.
{"formula": "Sr2Cr2F10·H2O", "space_group": "Cmce", "property": "altermagnetism and spin splitting", "method": {"name": "r²SCAN+U (U = 1 eV on Cr)", "program": "dft", "known_error": "Its classing of a given order agreed with a second analysis for all 137 antiferromagnets in our tests, so it is as sure as the calculated order and structure."}, "notes": ["These values belong to the calculated collinear order, which may well not be the real one, and another order would have others.", "The remaining notes are on the crystal's structure and ground state.", "In our tests on five chlorides and bromides, the gap in r²SCAN with a U was up to 1.5 eV too narrow. We have tested no fluoride, whose gap may be several eV too narrow.", "r²SCAN+U can choose the wrong magnetic order, or give one to a crystal that really has none."], "caution": "Some of these results are doubtful; see the notes after them.", "values": {"is_altermagnet": false, "largest_spin_moment_within_a_sphere_μB": 2.4, "best_other_order_less_best_altermagnet_meV_per_magnetic_atom": 0.0}, "structure": {"cell": {"a": 7.776, "b": 19.723, "c": 10.746}, "sites": [["Sr", "8e", 0.25, 0.2188, 0.25], ["Sr", "8f", 0, 0.1183, 0.5469], ["Cr", "8e", 0.25, 0.0343, 0.25], ["Cr", "8f", 0, 0.1841, 0.9338], ["O", "8f", 0, 0.085, 0.9546], ["H", "16g", 0.103, 0.0615, 0.9235], ["F", "8f", 0, 0.0308, 0.2128], ["F", "8f", 0, 0.1797, 0.7554], ["F", "8f", 0, 0.1988, 0.1105], ["F", "8f", 0, 0.2191, 0.3998], ["F", "16g", 0.202, 0.1046, 0.3653], ["F", "16g", 0.2104, 0.0339, 0.6271], ["F", "16g", 0.2423, 0.1885, 0.9225]], "relaxed_in": "r²SCAN+U (U = 1 eV on Cr)", "starting_structure": "a measured one from the Crystallography Open Database"}, "ground_state": {"method": "r²SCAN+U", "program": "dft", "energy_above_hull_meV_per_atom": 0, "magnetic_order": "antiferromagnetic", "kind_of_order_is_decided_in_this_method": false}, "notes_on_the_results": {"notes": ["In the calculated order, spins are opposed in all of the Cr1–Cr1 pairs at 3.89 Å and in all of the Cr2–Cr2 pairs at 4.89 Å. An element's sites are numbered as they come in the structure. The real crystal's pattern can be another.", "It isn't an altermagnet, since an inversion takes one spin's atoms to the other's, which makes the two spins' bands the same at every k-point. Of the orders that were searched, the best altermagnet lies within 0.5 meV per Cr of it, which is too close to rank. That compares the best order of each sort on the structure and k-points of the search's rougher runs, and so leaves out what each gains by relaxing.", "The remaining notes are on the crystal's structure and ground state.", "The magnetic order is undecided, since the lowest states are too close to rank with confidence.", "The gap depends on the order: in r²SCAN+U and on the same k-points, another state, with a net moment of 3.0 μB per formula unit, has a gap that is 0.08 eV narrower."]}}